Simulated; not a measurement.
{"formula": "Ba2TiSe4", "space_group": "P2_1/m", "property": "large polarons", "method": {"name": "r²SCAN+rVV10, by Fröhlich's model and Feynman's solution of it, from the band masses, the Born charges and the vibrations at Γ, with the response to a field in r²SCAN", "program": "dft", "known_error": "In our tests on six simple semiconductors and halides, the electrons' coupling lay within 20% of the value that follows from measurements in five (listed by Devreese, arXiv:cond-mat/0004497) and was half of it in CuCl (whose measured phonon we took from memory), and holes, edges of d or f bands and compounds of Pb, Bi or Po weren't tested."}, "notes": ["Spin–orbit coupling is left out. Where an edge is made of the levels of Se, other than s levels, it can change that carrier's mass severalfold, and the other values change with the mass.", "Masses are in electron masses, at the polar phonons' energy from each band edge, and α is the Fröhlich coupling. The model leaves out short-range forces, which can trap a carrier whatever its α.", "Here k is in the reciprocal vectors of the cell that is given.", "The remaining notes are on the crystal's structure and ground state.", "The gap in r²SCAN+rVV10 is typically 20 to 30% too narrow, by our tests."], "values": {"electron_frohlich_coupling": 3.63, "electron_polaron_binding_meV": 63, "electron_polaron_mass_m_e": 4.5, "hole_frohlich_coupling": 3.14, "hole_polaron_binding_meV": 55, "hole_polaron_mass_m_e": 2.5, "mean_longitudinal_polar_phonon_meV": 16}, "structure": {"cell": {"a": 7.06, "b": 7.023, "c": 9.27, "beta": 109.28}, "sites": [["Ba", "2e", 0.2087, 0.25, 0.0408], ["Ba", "2e", 0.2935, 0.25, 0.5792], ["Ti", "2e", 0.791, 0.25, 0.2096], ["Se", "2e", 0.5793, 0.25, 0.3633], ["Se", "2e", 0.6269, 0.25, 0.9398], ["Se", "4f", 0.0157, 0.5088, 0.2754]], "relaxed_in": "r²SCAN+rVV10", "starting_structure": "a calculated one from the Alexandria database"}, "ground_state": {"method": "r²SCAN+rVV10", "program": "dft", "energy_above_hull_meV_per_atom": 0, "magnetic_order": "none"}, "notes_on_the_results": {"notes": ["ε∞ is 5.59 and ε₀ is 12.4, and 1/ε∞ − 1/ε₀, as a mean over directions, is 0.0964. The longitudinal polar modes that screen most lie between 7 and 46 meV. One mean stands for them only roughly.", "Electrons, at a point near k = (0.24, 0, 0.05): the conductivity mass is 1.7, and α uses ⟨√m⟩² = 1.6. Summed over the polar modes, α is 3.63, and with a mean phonon of 16 meV the length √(ħ/2mω) is 12.0 Å. The polaron is bound by 62.5 meV, and its mass is 4.5. With the band's anisotropy, the coupling adds to the polaron's mass, to first order, as α = 4.34 would in a round band. By direction and band, the masses run from about 0.96 to 5.7 or more, so one mass stands for them only roughly.", "Holes, at a point near k = (0.44, 0, 0.19): the conductivity mass is 0.96, and α uses ⟨√m⟩² = 1.3. Summed over the polar modes, α is 3.14, and with a mean phonon of 17 meV the length √(ħ/2mω) is 13.4 Å. The polaron is bound by 54.8 meV, and its mass is 2.5. With the band's anisotropy, the coupling adds to the polaron's mass, to first order, as α = 4.44 would in a round band. By direction and band, the masses run from about 0.44 to 7.7 or more, so one mass stands for them only roughly.", "Each band within 0.12 eV of an edge is calculated out to 0.4 Å⁻¹ from it, and interpolated smoothly between the calculated directions. The conductivity mass is from the carriers' mean squared speed in those bands, by Boltzmann's weights. Their kT is set to two fifths of the phonons' energy, so that a parabolic band's current would be carried at that energy.", "For the coupling and the range of masses, a band is taken as a parabola in each direction, which understates α and the polaron's mass where it flattens further out. Where it doesn't reach the phonons' energy, the parabola is fitted where it comes nearest to that, and is rough. In the coupling, a split-off band counts by its Boltzmann factor at 300 K, or is left out if it's over 0.04 eV away and flat in some direction. A polaron's mass is the conductivity mass times the factor that Feynman's whole solution gives for the ellipsoid that best fits its band."]}, "run_times": {"this_property": ["r²SCAN+rVV10 finite-difference Γ-point phonons with their ground state (14 atoms, 36 k-points): 2.2 min on 16 vCPUs (AMD EPYC).", "r²SCAN DFPT permittivity and Born charges with their ground state (14 atoms, 36 k-points, further k-points of its own for the field's response): 55 s on 16 vCPUs (AMD EPYC).", "r²SCAN+rVV10 single point with band energies, 2 runs (14 atoms, 24 k-points): 24 s (bands at 196 k-points) and 25 s (bands at 197 k-points) on 16 vCPUs (AMD EPYC).", "r²SCAN+rVV10 single point with band energies, 3 runs (14 atoms, 24 k-points): from 13 s (bands at 1 k-point) to 18 s (bands at 10 k-points) on 4 vCPUs (AMD EPYC), summing to 48 s.", "r²SCAN+rVV10 single point with band energies, 5 runs (14 atoms, 24 k-points): from 28 s (bands at 10 k-points) to 4.6 min (bands at 197 k-points) on 4 vCPUs (Intel Xeon), summing to 6.7 min.", "Together these used 93 vCPU-minutes."]}}